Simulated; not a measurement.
{"formula": "P2Te2O9", "space_group": "Cc", "property": "surface energy and band edges", "of": {"face": "(0 1 0)", "termination": "O, with Te at 0.99 Å beneath it as cut"}, "method": {"name": "r²SCAN on a slab, with HSE06 for the band edges that are marked so", "program": "dft", "known_error": "In our tests on ten faces, ionisation energies were on average 0.4 eV off in HSE06 and 0.8 in r²SCAN, and up to 1.1 and 1.7 too low (MgO), and seven faces' affinities 0.3 and 0.4 eV off on average, and up to 0.9 and 1.2; the surface energy is untested."}, "notes": ["The band edges are the crystal's own, and leave out the face's states in the gap.", "The cut isn't flat, but goes round some atoms.", "The cut breaks 8.0 Te–O (2.12 to 2.21 Å) bonds per nm², for the two new faces together.", "The slab is bare and stoichiometric. A learned potential (PET-OMat) chose its cut and starting positions, from which r²SCAN relaxed it, with its middle held. A reconstruction may have been missed.", "The remaining notes are on the crystal's structure and ground state.", "The gap in r²SCAN is typically 20 to 30% too narrow, by our tests.", "With spin–orbit coupling a gap in r²SCAN is usually too narrow, so it needn't be nearer the real one than the gap without."], "values": {"surface_energy_J_per_m2": 0.77, "ionisation_energy_eV": 8.38, "electron_affinity_eV": 4.16, "ionisation_energy_hse06_eV": 9.0, "electron_affinity_hse06_eV": 3.93, "gap_at_face_eV": 2.97, "filled_surface_states_above_valence_top_eV": 0.44, "empty_surface_states_below_conduction_bottom_eV": 0.8, "tensile_surface_stress_averaged_over_directions_N_per_m": 0.1, "outer_atoms_move_out_from_slab_middle_A": {"O": 0.12}}, "structure": {"cell": {"a": 5.373, "b": 13.675, "c": 9.606, "beta": 103.4}, "sites": [["P", "4a", 0, 0.0971, 0], ["P", "4a", 0.0588, 0.1832, 0.5913], ["Te", "4a", 0.0252, 0.4697, 0.0574], ["Te", "4a", 0.256, 0.2104, 0.2947], ["O", "4a", 0.0051, 0.2039, 0.9519], ["O", "4a", 0.0103, 0.1909, 0.4268], ["O", "4a", 0.0411, 0.2831, 0.6618], ["O", "4a", 0.0736, 0.0934, 0.1651], ["O", "4a", 0.1932, 0.0352, 0.9415], ["O", "4a", 0.2297, 0.4455, 0.4416], ["O", "4a", 0.3296, 0.1407, 0.6469], ["O", "4a", 0.3566, 0.3842, 0.1314], ["O", "4a", 0.4754, 0.1082, 0.3872]], "relaxed_in": "r²SCAN", "starting_structure": "a measured one from the Crystallography Open Database", "slab": {"atoms": 78, "thickness_A": 20.5, "surface_cell": {"a": 5.37, "b": 9.61, "gamma": 76.6}}}, "ground_state": {"method": "r²SCAN", "program": "dft", "energy_above_hull_meV_per_atom": 0, "magnetic_order": "none"}, "notes_on_the_results": {"notes": ["The values leave out spin–orbit coupling, which takes the crystal's gap from 4.22 to 4.08 eV, and can move both band edges."]}, "run_times": {"this_property": ["The learned potential PET-OMat, first guess at the structure, which DFT may not use (26 atoms): 11 s on 4 vCPUs (Intel Xeon).", "The learned potential PET-OMat, screening and relaxations of candidate slabs, 4 runs: from 4.5 min (at most 128 atoms, 1 face) to 12 min (at most 128 atoms, 13 faces) on 16 vCPUs, summing to 27 min.", "r²SCAN single point, 16 runs: from 16 s (78 atoms, 2 k-points, cell with vacuum) to 23 min (156 atoms, 48 k-points, cell with vacuum) on 16 vCPUs (AMD EPYC), summing to 70 min.", "r²SCAN single point, 2 runs (26 atoms): 15 s (48 k-points) and 38 s (42 k-points) on 4 vCPUs (AMD EPYC).", "r²SCAN relaxation in a fixed cell, 7 runs (cell with vacuum): from 56 s (52 atoms, 6 k-points, 11 steps) to 12 min (156 atoms, 20 k-points, 8 steps) on 16 vCPUs (AMD EPYC), summing to 25 min.", "r²SCAN single point with band energies, 2 runs (cell with vacuum): 2.6 min (78 atoms, 12 k-points, bands at 22 k-points) and 3.7 min (130 atoms, 6 k-points, bands at 17 k-points) on 16 vCPUs (AMD EPYC).", "r²SCAN single point with band energies, 2 runs (26 atoms, bands at 1 k-point): 19 s (20 k-points) and 21 s (24 k-points) on 4 vCPUs (AMD EPYC).", "HSE06 single point with band energies (26 atoms, 20 k-points, bands at 2 k-points): 53 s on 16 vCPUs (AMD EPYC).", "HSE06 single point, 2 runs (cell with vacuum): 8.7 min (78 atoms, 2 k-points) and 9.8 min (52 atoms, 6 k-points) on 16 vCPUs (AMD EPYC).", "HSE06 single point (104 atoms, 6 k-points, cell with vacuum): 69 min on 32 vCPUs (AMD EPYC).", "Together these used 76 vCPU-hours.", "These runs were for 3 cuts of its faces together."]}}